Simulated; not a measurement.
{"formula": "TaNbB2", "space_group": "Amm2", "property": "optical response and colour of a metal", "method": {"name": "r²SCAN", "program": "dft", "known_error": "In our tests on 21 metals, its reflectance near 633 nm missed the measured one by 4 percentage points in the median, but by 19 to 28 in copper, TiN and AuAl₂, and in an earlier test by 38 in VN."}, "notes": ["The spectrum is that of independent particles, without local fields or spin–orbit coupling. The free electrons' damping isn't calculated, but taken as 0.1 eV. The transitions between bands are smeared by 0.1 eV, and their lifetimes, which would smooth peaks and dips, are left out.", "A reflectance is a flat surface's at normal incidence, and the colour is that of its mirror reflection in daylight. They and ε are means over polarisations. The film is free-standing and has that mean ε, and the sunlight is AM1.5G. The sphere is far smaller than the wavelength, and a value for a range is a mean over photon energy. The dip is the lowest clear local minimum from 390 to 750 nm, and its place is only rough.", "The lowest plasmon is taken as the first energy at which ε₁ rises through zero with an ε₂ under 2, or under 5 if that zero is sharp. The strongest peak of energy loss can lie far higher. Over 8 eV ε₁ often grazes zero, so the plasmon can be many eV wide, and another zero could have counted. Its energy hasn't been tested against measurement."], "values": {"unscreened_plasma_energy_of_free_electrons_eV": 4.91, "least_unscreened_plasma_energy_over_polarisations_eV": 4.24, "polarisation_of_plasmon_and_onset": "along a", "lowest_plasmon_eV": 22.87, "interband_onset_eV": null, "reflectance_percent": {"450 nm": 43, "550 nm": 53, "633 nm": 56, "650 nm": 56}, "permittivity_at_633_nm": {"ε1": -0.4, "ε2": 22}, "dip_in_reflectance": {"wavelength_nm": 400, "reflectance_percent": 41}, "interband_ε2": {"0.5 eV": 36, "0.75 eV": 37, "1 eV": 34, "1.25 eV": 32, "1.5 eV": 30, "2 eV": 21, "3 eV": 13, "5 eV": 13}, "plasmonic_quality_−ε1/ε2_at_633_nm": 0.02, "colour_CIELAB": {"L*": 78, "a*": 0, "b*": 9, "C*": 9}, "sunlight_absorbed_by_an_opaque_piece_percent": 43, "daylight_through_a_10_nm_film_percent": 24, "width_of_hyperbolic_range_eV": 0.0, "absorption_of_a_small_sphere_in_water_um2_per_um3": {"400 to 700 nm": 15, "700 to 1350 nm": 4.6}, "mean_interband_ε2_from_800_to_2500_nm": 34}, "structure": {"cell": {"a": 3.161, "b": 3.288, "c": 8.713}, "sites": [["Ta", "2a", 0, 0, 0], ["Nb", "2b", 0.5, 0, 0.2907], ["B", "2a", 0, 0, 0.7041], ["B", "2b", 0.5, 0, 0.5857]], "relaxed_in": "r²SCAN", "starting_structure": "a calculated one from the Alexandria database"}, "ground_state": {"method": "r²SCAN", "program": "dft", "energy_above_hull_meV_per_atom": 0, "magnetic_order": "none"}, "notes_on_the_results": {"notes": ["The free electrons' plasma energy is 4.91 eV (5.2 along a, 4.2 along b and 5.2 along c). The plasmon is given for light polarised along a, where the crystal conducts best. That polarisation's ε₁ first rises through zero at 2.56 eV, but with an ε₂ of 11 that is too damped to count as a plasmon. The lowest zero that is sharp, or has little loss, is the plasmon at 22.87 eV.", "Up to 8 eV, the mean ε₂ of the transitions between bands has local peaks of 37 at 0.7 eV and 15 at 4.5 eV. For light polarised along a, the ε₂ of the transitions between bands is already over 1 at 0.3 eV, the lowest energy that is looked at, so no onset is given. A clear window, in which it stays under 1 just above the plasmon, is looked for only where the plasmon lies under 5 eV.", "At 633 nm, by axis, ε is −4.2 + 19i along a, 1.3 + 24i along b and 1.7 + 23i along c. Depending on the polarisation, it reflects 57% along a, 56% along b and 55% along c, a contrast of 2 points.", "The absorption of a small sphere of it in water has no strong, clear peak between 0.5 and 5 eV, but rises to 36 μm² per μm³ by 5 eV. The sphere's plasmon needs ε₁ near −3.5 and a small ε₂.", "From 4.69 eV to 6.65 eV, ε₁ is negative for one polarisation and positive for another, and that is the widest of several such stretches. But to count as hyperbolic it has to be larger in size than ε₂ in both, and no such range is 0.05 eV wide. Within that stretch it comes nearest at 5.67 eV, where ε is −0.33 + 12i along a, −2.3 + 13i along b and 2.0 + 12i along c."]}, "run_times": {"this_property": ["r²SCAN single point with independent-particle optics (4 atoms, 1,350 k-points, 26 empty bands): 10 min on 4 vCPUs (AMD EPYC)."]}}